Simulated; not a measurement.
{"formula": "C4H8K2N4NiO10", "space_group": "P2_1/c", "property": "refractive index and optical absorption", "method": {"name": "r²SCAN+U+rVV10 by independent particles, moved to HSE06's gap, without excitons, local fields, phonons or spin–orbit coupling", "program": "dft"}, "notes": ["The onsets share the error of HSE06's gap. In our tests on eight compounds of Cr, Fe, Co or Ni without moments, HSE06's gap was always wider than the measured one, by 0.5 to 2.3 eV, about as much as it lay above plain r²SCAN's.", "Coordinates of k are in the reciprocal axes of the conventional cell.", "The remaining notes are on the crystal's structure and ground state.", "In a compound of low-spin Fe, Co or Ni without moments, the gap in r²SCAN+U+rVV10 can be too wide as well as too narrow."], "caution": "Some of these results are doubtful; see the notes after them.", "values": {"refractive_index_at_long_wavelengths": 1.73, "electronic_permittivity": 2.98, "refractive_index_at_589_nm": 1.76, "refractive_index_at_589_nm_by_polarisation": {"nearly perpendicular to the bc plane": 1.57, "at 8° from c": 1.78, "along b": 1.92}, "birefringence_at_long_wavelengths": 0.307, "birefringence_at_589_nm": 0.346, "abbe_number": 26, "onset_of_direct_absorption_at_1_per_μm_eV": 4.34, "onset_above_band_gap_eV": 0.42, "onset_of_direct_absorption_at_10_per_μm_eV": 4.71, "direct_absorption_at_589_nm_per_μm": 0, "efficiency_of_an_ideal_solar_cell_0.5_μm_thick_by_direct_absorption_percent": 0.0}, "structure": {"cell": {"a": 3.627, "b": 19.654, "c": 8.156, "beta": 104.91}, "sites": [["K", "4e", 0.0838, 0.2329, 0.6439], ["Ni", "2a", 0, 0, 0], ["C", "4e", 0.2347, 0.6325, 0.5653], ["C", "4e", 0.2724, 0.617, 0.3881], ["O", "4e", 0.0497, 0.5871, 0.7935], ["O", "4e", 0.1613, 0.5375, 0.1767], ["O", "4e", 0.3007, 0.6908, 0.6279], ["O", "4e", 0.3897, 0.6619, 0.3031], ["O", "4e", 0.3889, 0.1361, 0.4734], ["N", "4e", 0.1219, 0.578, 0.6334], ["N", "4e", 0.1574, 0.5549, 0.3426], ["H", "4e", 0.0789, 0.0111, 0.6699], ["H", "4e", 0.2937, 0.6029, 0.8769], ["H", "4e", 0.1978, 0.1002, 0.4384], ["H", "4e", 0.49, 0.142, 0.3712]], "relaxed_in": "r²SCAN+U+rVV10 (U = 2.4 eV on Ni)", "starting_structure": "a measured one from the Crystallography Open Database"}, "ground_state": {"method": "r²SCAN+U+rVV10", "program": "dft", "energy_above_hull_meV_per_atom": 329, "magnetic_order": "none"}, "notes_on_the_results": {"notes": ["The shift to HSE06's gap, of 1.38 eV, is probably set by d or f levels. It would then be false for the other transitions, and this spectrum far from the real one.", "Every transition is moved up by 1.38 eV, which makes the least direct gap 4.01 eV, as in HSE06. The band gap in HSE06 is 3.92 eV, and without phonons nothing is absorbed between the two.", "The transition across r²SCAN+U+rVV10's least direct gap, at the zone-boundary point k = (0.5, 0, 0), is forbidden or nearly so: its Kane energy 2|p|²/m is under 0.01 eV. The first transition at that point whose mean Kane energy is 1 eV or more lies 2.33 eV higher.", "Direct absorption that is under 1 per μm, but can still matter in a thick piece, begins at the least direct gap of 4.01 eV.", "Some polarisation reaches 1 per μm at 4.32 eV, and at 4.42 eV all of them do, a spread of 0.10 eV. The first polarisation lies along b and the last at 4° from a, 90° apart.", "Up to 11 eV, the mean ε₂, smoothed by 0.1 eV, has 7 peaks, of which the lowest in energy and the most prominent are 5.2 at 4.8 eV, 2.6 at 6.3 eV, 1.7 at 7.8 eV and 2.8 at 8.3 eV.", "If this gap lies between the filled and the empty d levels of Ni, HSE06 may overstate it, since in pyrite it sets such levels over 1 eV farther apart than GW does (Zhang and Jiang, 2021, Front. Chem. 9, 747972). The onsets would then be too high, and the index too low."], "on_the_method": {"known_error": "In our test on pyrite, in which so large a shift was set by d levels, this method put the edge of absorption over 1 eV too high."}}, "run_times": {"this_property": ["HSE06 single point with band energies (58 atoms, 24 k-points, bands at 5 k-points): 52 s on 32 vCPUs (AMD EPYC).", "r²SCAN+U+rVV10 single point with independent-particle optics (58 atoms, 88 k-points, 288 bands, k·p interpolation between the k-points): 1.7 min on 16 vCPUs (AMD EPYC).", "r²SCAN+U+rVV10 single point with independent-particle optics (58 atoms, 88 k-points, 1 k-point for the optics, 91 empty bands): 71 s on 16 vCPUs (AMD EPYC).", "Together these used 74 vCPU-minutes."]}}